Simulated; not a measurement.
{"subject": "Diffusion of one Ru adatom on bare CoSi₂(111), ending in a Si–Co–Si trilayer", "series": ["Adatoms on bare CoSi₂(111), ending in a Si–Co–Si trilayer, in which the adatom changes", "Ru adatoms on bare faces of compounds and semiconductors, in which the substrate changes"], "substrate": "The cell has Co₂₇Si₅₄ and one adatom, in 11.26 × 11.26 Å at 120°, and is 23.1 Å high. The slab was cut from the bulk crystal, with 3 Si–Co–Si trilayers. The lowest is held at the bulk's places. Its lattice constants are r²SCAN+rVV10's. The clean slab was relaxed in each semilocal method, also from one random shake, which found nothing lower by over 0.02 eV.", "method": {"r²SCAN+rVV10": "Plane-wave PAW in the DFT code, with a cutoff of 510 eV (the middle of a smooth one), 3 × 3 k-points centred on Γ, Gaussian smearing of 0.15 eV extrapolated to zero, and a dipole correction. Spin is collinear, with a free moment. Each site and saddle is converged to 0.03 eV/Å on DFT's own forces, and each saddle's DFT curvature along its path is negative or nearly zero, unless a doubt says otherwise. Forces had an SCF tolerance of 1e-6 eV an atom, which is looser than the default. Each energy had the default, and the program's search for lower electronic states.", "rev-vdW-DF2": "Converged in the same way in the same cell, with a cutoff of 420 eV. Its points began at r²SCAN+rVV10's, and it had no search of its own for other sites or paths.", "RPBE": "Converged in the same way in the same cell, with a cutoff of 420 eV. Its points began at r²SCAN+rVV10's, and it had no search of its own for other sites or paths.", "search": "The learned potential PET-OMat-S v1.0.0, corrected to this case's 15 r²SCAN+rVV10 points, proposed the structures. From 7 unlike places it found 2 sites and traced 2 paths between sites. Exchange with the surface's atoms isn't covered. Every energy here is DFT's, but which sites a saddle joins, and the stability of each point in other directions, rest on that corrected potential.", "left_out": "The energies have no zero-point or thermal part, and no spin–orbit coupling. The cell is neutral, and the surface has no defects but those named."}, "known_errors": ["Against 87 measured barriers on flat faces, mostly of metals, r²SCAN+rVV10's median error is 26% (0.08 eV), more often too high than too low, which misses our mark of 20%. Between cases that share an adatom or a substrate and differ by over 0.1 eV, it has the right order in 169 of 186 pairs, with a mean error of 47% of the mean difference. The measurements have errors too, and those of different laboratories sometimes differ severalfold. Only 9 of them aren't on metals (Ge(001), Si(001), TiO2(110), graphene), and there the median error is 31% (0.09 eV), or 26% in PBEsol.", "Against 26 measured adsorption energies of metal atoms, nearly all on metals, r²SCAN+rVV10's median error is 26% (0.53 eV; always guessing the measured median gives 15%), and it binds too strongly in 21. That misses our mark of 10%.", "A harder search from other starts, begun on another potential, was made for 19 random cases of this sort (4 slower ones, on the less symmetric faces above all, had not ended, and may do worse). It changed 1 of 18 barriers by over 0.03 eV (+0.12 eV), and 3 more had a value in only one of the searches. Rearranged structures are only met by chance, and it met one over 0.1 eV below the usual search's lowest in 4 of those cases. In one its lowest site was 0.1 eV (3%) lower.", "Thicker or wider slabs of this sort weren't tried with an adatom."], "meanings": "An adsorption energy is from the clean slab and the free atom, and is negative where the atom binds. A barrier for hopping is the highest saddle on the lowest route that was found from the adatom's lowest site to a copy of it, less that site's energy. A structure counts as rearranged, and not as a site, if an atom of the slab has left its place, or if the adatom lies over 2 Å below where it would touch the slab from above (by covalent radii).", "energies_eV": {"barrier for hopping, in the easiest direction": {"r²SCAN+rVV10": 2.267, "rev-vdW-DF2": 2.302, "RPBE": 2.117}, "adsorption energy": {"r²SCAN+rVV10": -6.938, "rev-vdW-DF2": -7.139, "RPBE": -6.158}}, "agreement_between_methods": ["The barrier for hopping spans 0.185 eV among these 3 methods, or 8% of their mean size.", "The adsorption energy spans 0.981 eV among these 3 methods, or 15% of their mean size.", "They agree on the sign of each energy that more than one of them gives."], "rates_per_second": {"about": "At 25, 100, 250 and 400 °C, for crossing one copy of that saddle from the site that its barrier counts from, by transition-state theory with no tunnelling or recrossing. Every method takes r²SCAN+rVV10's prefactors, which treat the adatom alone, on a held slab, as a quantum harmonic oscillator. The prefactors haven't been checked against measurements, and an error of 0.1 eV in a barrier changes a rate 49-fold at 25 °C and 5.6-fold at 400 °C.", "hopping, in the easiest direction": {"prefactor": "7.2e12, 7.1e12, 7.0e12, 7.0e12 (from vibrations of 5.0, 5.5 and 5.5 THz at the site, and 3.7 and 5.9 THz across the saddle)", "r²SCAN+rVV10": "3.4e-26, 1.7e-18, 1.0e-9, 7.4e-5", "rev-vdW-DF2": "8.8e-27, 5.8e-19, 4.7e-10, 4.1e-5", "RPBE": "1.2e-23, 1.8e-16, 2.8e-8, 9.9e-4", "fastest_over_slowest": "1.3e3, 3.2e2, 61, 24"}}, "routes_in_r²SCAN+rVV10": {"barrier for hopping, in the easiest direction": "Routes of this height span the whole plane. On the corrected potential one of them has 2 moves, of 2.2 and 2.3 Å, and advances by (1.9, -3.2) Å."}, "sites_and_saddles_in_r²SCAN+rVV10": {"lowest site": {"nearest_neighbours_A": "1 Si at 2.33, 3 Si at 2.37, 3 Co at 2.57", "height_over_the_clean_slab's_outermost_atom_A": 0.75, "most_displaced_atom_of_the_slab": "Si, by 0.24 Å", "adatom's_Bader_charge_e": -0.61, "adatom's_Hirshfeld_moment_muB": 1.08, "cell's_moment_muB": 2.42, "change_in_the_work_function_eV": -0.24, "atoms_around_the_adatom_A": "Ru 0.00 0.00 0.00; Si 0.00 0.00 -2.33; Si -1.99 1.15 -0.56; Si 0.00 -2.30 -0.56; Si 1.99 1.15 -0.56; Co 1.87 -1.08 -1.38; Co -1.87 -1.08 -1.38; Co 0.00 2.16 -1.38"}, "saddle of the hop": {"energy_over_the_lowest_site_eV": 2.267, "nearest_neighbours_A": "1 Co at 2.27, 2 Si at 2.40", "height_over_the_clean_slab's_outermost_atom_A": 1.42, "most_displaced_atom_of_the_slab": "Si, by 0.09 Å", "adatom's_Bader_charge_e": -0.15, "adatom's_Hirshfeld_moment_muB": 2.11, "cell's_moment_muB": 3.57, "change_in_the_work_function_eV": -0.6, "adatom's_rough_share_of_the_motion_along_the_path": 0.87, "atoms_around_the_adatom_A": "Ru 0.00 0.00 0.00; Co 0.00 0.75 -2.14; Si -1.94 -0.39 -1.36; Si 1.94 -0.39 -1.36; Si 0.00 2.91 -1.36; Si 0.00 -1.45 -2.93; Co -1.85 -2.53 -2.09; Co 1.85 -2.53 -2.09; Si 1.88 1.81 -2.93; Si -1.88 1.81 -2.93; Si 0.00 -3.67 -1.45"}, "other site 1": {"energy_over_the_lowest_site_eV": 1.962, "nearest_neighbours_A": "1 Co at 2.23, 3 Si at 2.48", "height_over_the_clean_slab's_outermost_atom_A": 1.35, "most_displaced_atom_of_the_slab": "Co, by 0.21 Å", "adatom's_Bader_charge_e": -0.23, "adatom's_Hirshfeld_moment_muB": 1.59, "cell's_moment_muB": 3.2, "change_in_the_work_function_eV": -0.6, "atoms_around_the_adatom_A": "Ru 0.00 0.00 0.00; Co 0.00 0.00 -2.23; Si -1.86 -1.07 -1.24; Si 1.86 -1.07 -1.24; Si 0.00 2.14 -1.24; Si 0.00 -2.20 -2.87; Si -1.90 1.10 -2.87; Si 1.90 1.10 -2.87"}}, "clean_surface": {"work_function_eV": {"r²SCAN+rVV10": 5.36, "rev-vdW-DF2": 5.28, "RPBE": 5.04}}, "free_atom": {"moment_muB": {"r²SCAN+rVV10": 4.0, "rev-vdW-DF2": 4.0, "RPBE": 4.0}}, "notes_on_the_results": {"doubts": ["The methods give the adatom unlike spins at its lowest site, with 1.1 μB in r²SCAN+rVV10, 0.0 μB in rev-vdW-DF2 and 0.0 μB in RPBE."]}, "run_times": ["r²SCAN+rVV10 relaxation of a clean slab (81 atoms): 831 s on 16 vCPUs (AMD EPYC).", "search for sites and paths on the learned potential PET-OMat-S v1.0.0 (82 atoms): 114 s on 8 vCPUs (AMD EPYC).", "r²SCAN+rVV10 single points that steer the search in the DFT code, 3 runs (82 atoms): 70 to 350 s each on 16 vCPUs (AMD EPYC, Intel Xeon).", "search for sites and paths on the learned potential PET-OMat-S v1.0.0, corrected to the DFT points so far, 2 runs (82 atoms): 233 to 250 s each on 8 vCPUs (AMD EPYC).", "r²SCAN+rVV10 points that settle a minimum, and its search for lower states, in the DFT code, 2 runs (82 atoms): 362 to 1,014 s each on 16 vCPUs (AMD EPYC, Intel Xeon).", "r²SCAN+rVV10 points that settle a saddle, and its search for lower states, in the DFT code (82 atoms): 577 s on 16 vCPUs (AMD EPYC).", "r²SCAN+rVV10 single point of a clean slab, with the search for lower states, in the DFT code (81 atoms): 349 s on 16 vCPUs (AMD EPYC).", "r²SCAN+rVV10 states of a free atom in the DFT code (1 atoms): 43 s on 8 vCPUs (AMD EPYC).", "r²SCAN+rVV10 single points for the adatom's vibrations in the DFT code, 2 runs (82 atoms): 451 to 617 s each on 16 vCPUs (AMD EPYC, Intel Xeon).", "rev-vdW-DF2 relaxation of a clean slab, 2 runs (81 atoms): 42 to 301 s each on 16 vCPUs (AMD EPYC).", "rev-vdW-DF2 single point of a clean slab, with the search for lower states, in the DFT code (81 atoms): 312 s on 16 vCPUs (AMD EPYC).", "rev-vdW-DF2 states of a free atom in the DFT code (1 atoms): 24 s on 8 vCPUs (AMD EPYC).", "rev-vdW-DF2 points that settle a minimum, and its search for lower states, in the DFT code (82 atoms): 629 s on 16 vCPUs (Intel Xeon).", "rev-vdW-DF2 points that settle a saddle, and its search for lower states, in the DFT code (82 atoms): 378 s on 16 vCPUs (AMD EPYC).", "RPBE relaxation of a clean slab, 2 runs (81 atoms): 31 to 265 s each on 16 vCPUs (AMD EPYC, Intel Xeon).", "RPBE single point of a clean slab, with the search for lower states, in the DFT code (81 atoms): 216 s on 16 vCPUs (AMD EPYC).", "RPBE states of a free atom in the DFT code (1 atoms): 16 s on 8 vCPUs (AMD EPYC).", "RPBE points that settle a minimum, and its search for lower states, in the DFT code (82 atoms): 373 s on 16 vCPUs (Intel Xeon).", "RPBE points that settle a saddle, and its search for lower states, in the DFT code (82 atoms): 195 s on 16 vCPUs (AMD EPYC)."]}